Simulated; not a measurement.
{"formula": "Mg2ZrAg", "space_group": "P4/mmm", "property": "a calculation that gave no result", "of": {"calculation": "magnetocrystalline anisotropy", "settings": {"functional": "r2SCAN", "self-consistent": false}}, "method": {"name": "magnetocrystalline anisotropy, for the crystal as relaxed in r²SCAN", "program": "dft"}, "notes": ["The remaining notes are on the crystal's structure and ground state.", "r²SCAN can give a metal moments that are too large, or that the real one lacks, and can choose the wrong order."], "caution": "The crystal's structure or ground state is in some doubt; see the notes after the results.", "structure": {"cell": {"a": 3.103, "c": 8.431}, "sites": [["Mg", "2g", 0, 0, 0.2792], ["Zr", "1c", 0.5, 0.5, 0], ["Ag", "1d", 0.5, 0.5, 0.5]], "relaxed_in": "r²SCAN", "starting_structure": "a calculated one from the Alexandria database"}, "ground_state": {"method": "r²SCAN", "program": "dft", "energy_above_hull_meV_per_atom": 51, "magnetic_order": "antiferromagnetic", "kind_of_order_is_decided_in_this_method": false}, "notes_on_the_results": {"notes": ["The anisotropy is not settled, since the spins' response to spin–orbit coupling could not be solved.", "The remaining notes are on the crystal's structure and ground state.", "The magnetic order is undecided, since the lowest states are too close to rank with confidence.", "In its magnetic order, a distortion shifts atoms by up to 0.03 Å, which is averaged out in the structure that is given."]}, "run_times": {"this_calculation": ["r²SCAN single point with force-theorem magnetic anisotropy, stopped by an error (16 atoms, 108 k-points, spin-polarised): 48 s on 16 vCPUs (AMD EPYC)."]}}